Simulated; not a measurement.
{"formula": "Hf2Ni3Cu2", "space_group": "C2/m", "property": "optical response and colour of a metal", "method": {"name": "r²SCAN", "program": "dft", "known_error": "In our tests on 21 metals, its reflectance near 633 nm missed the measured one by 4 percentage points in the median, but by 19 to 28 in copper, TiN and AuAl₂, and in an earlier test by 38 in VN."}, "notes": ["The spectrum is that of independent particles, without local fields or spin–orbit coupling. The free electrons' damping isn't calculated, but taken as 0.1 eV. The transitions between bands are smeared by 0.1 eV, and their lifetimes, which would smooth peaks and dips, are left out.", "A reflectance is a flat surface's at normal incidence, and the colour is that of its mirror reflection in daylight. They and ε are means over polarisations. The film is free-standing and has that mean ε, and the sunlight is AM1.5G. The sphere is far smaller than the wavelength, and a value for a range is a mean over photon energy.", "r²SCAN puts the filled d bands of Cu too high, so any transitions from them begin too low, in a true metal by some tenths of an eV.", "The lowest plasmon is taken as the first energy at which ε₁ rises through zero with an ε₂ under 2, or under 5 if that zero is sharp. The strongest peak of energy loss can lie far higher. Over 8 eV ε₁ often grazes zero, so the plasmon can be many eV wide, and another zero could have counted. Its energy hasn't been tested against measurement."], "structure": {"cell": {"a": 8.569, "b": 3.891, "c": 6.257, "beta": 112.3}, "sites": [["Hf", "4i", 0.3594, 0, 0.2282], ["Ni", "2a", 0, 0, 0], ["Ni", "4i", 0.3543, 0, 0.807], ["Cu", "4i", 0.1232, 0, 0.433]], "relaxed_in": "r²SCAN", "starting_structure": "a calculated one from the Alexandria database"}, "values": {"unscreened_plasma_energy_of_free_electrons_eV": 3.73, "least_unscreened_plasma_energy_over_polarisations_eV": 2.96, "polarisation_of_plasmon_and_onset": "in the direction in which the crystal conducts best", "lowest_plasmon_eV": 14.83, "interband_onset_eV": null, "reflectance_percent": {"450 nm": 53, "550 nm": 55, "633 nm": 58, "650 nm": 60}, "permittivity_at_633_nm": {"ε1": -5.2, "ε2": 18}, "interband_ε2": {"0.5 eV": 91, "0.75 eV": 64, "1 eV": 42, "1.25 eV": 31, "1.5 eV": 26, "2 eV": 17, "3 eV": 13, "5 eV": 8.9}, "plasmonic_quality_−ε1/ε2_at_633_nm": 0.29, "colour_CIELAB": {"L*": 79, "a*": 1, "b*": 2, "C*": 2}, "sunlight_absorbed_by_an_opaque_piece_percent": 38, "daylight_through_a_10_nm_film_percent": 25, "width_of_hyperbolic_range_eV": 0.0, "absorption_of_a_small_sphere_in_water_um2_per_um3": {"400 to 700 nm": 17, "700 to 1350 nm": 4.6}, "mean_interband_ε2_from_800_to_2500_nm": 47}, "ground_state": {"method": "r²SCAN", "program": "dft", "energy_above_hull_meV_per_atom": 77, "magnetic_order": "none"}, "notes_on_the_results": {"notes": ["The free electrons' plasma energy is 3.73 eV (4.1 at 11° from c, 4.0 along b and 3.0 at 11° from a). The plasmon is given for light polarised in the direction in which the crystal conducts best. With the transitions between bands, the lowest plasmon lies at 14.83 eV, where that polarisation's ε₁ rises through zero and ε₂, with the free electrons' part, is 1.3.", "For light polarised in the direction in which the crystal conducts best, the ε₂ of the transitions between bands is already over 1 at 0.3 eV, the lowest energy that is looked at, so no onset is given. A clear window, in which it stays under 1 just above the plasmon, is looked for only where the plasmon lies under 5 eV.", "The absorption of a small sphere of it in water has no strong, clear peak between 0.5 and 5 eV, but rises to 60 μm² per μm³ by 5 eV. The sphere's plasmon needs ε₁ near −3.5 and a small ε₂.", "From 2.31 eV to 3.23 eV, ε₁ is negative for one polarisation and positive for another, and that is the widest of several such stretches. But to count as hyperbolic it has to be larger in size than ε₂ in both, and no such range is 0.05 eV wide. Within that stretch it comes nearest at 2.84 eV, where ε is −4.1 + 12i along b and 3.1 + 17i at 17° from a."]}, "run_times": {"this_property": ["r²SCAN single point with independent-particle optics (7 atoms, 756 k-points, 129 bands, k·p interpolation between the k-points): 3.4 min on 4 vCPUs (Intel Xeon)."]}}